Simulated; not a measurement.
{"material": "amorphous SiO₂/largely crystalline HfO₂ with an oxide layer of 75% Ac and 25% Ce", "family": "dipole layers between amorphous silica and largely crystalline hafnia", "design": {"dopant": "Ac", "codopant": "Ce", "share": 25}, "added_cations_1e14_per_cm2": {"Ac": 5.44, "Ce": 1.81}, "method": "Learned potentials made this structure. NEP89 quenched the two films, and PET-MAD relaxed them, and then, with every mass set to 25 u, melted the middle of the stack at 5000 K, held it at 3200 K for 4.5 ps, cooled it to 1400 K in 9 ps and then to 100 K, and relaxed it. r²SCAN at 500 eV (PAW, Γ point, dipole correction) then relaxed it for up to 12 steps, towards 0.12 eV/Å. Atoms tagged 0 stayed where the potentials put them, and those tagged 2 moved as one body. The undoped stacks' and crystalline oxides' values were calculated beforehand in the DFT code, with the same PAW files. A threshold shift is the vacuum step of a blank, which is the same stack with a layer of HfO₂, less this stack's.", "check_against_measurements": "This method missed its check: for six elements, differences between mean shifts were 0.32 V off, where 0.25 was allowed and predicting no change gives 0.44. That supports a large change's direction, and not its size. The other quantities are unchecked. No measured shift was compared for Ac. No measured shift was compared for Ce.", "limits": "There is no silicon channel, gate metal or fixed charge, and the layer was put at the interface by hand. The potentials have no explicit long-range electrostatics. PET-MAD's energies favour large dipoles more than r²SCAN's do, so it probably exaggerates differences between layers. The slab's free faces can set its gap. The melt's height is fixed by an assumed volume for each oxide, which the added thickness mostly repeats.", "note": "This is one small glass. Its step scatters from glass to glass by 0.6 to 1.2 V, depending on the layer, so only the mean of many is a prediction. A state's shares are as the DFT code divides it among the atoms, and another division would give other shares.", "zero_of_the_shifts": "The blank only adds HfO₂ to HfO₂, which should shift nothing, yet its vacuum step lies 0.26 ± 0.05 V from that of the stack with no layer, for an unknown cause. So the zero of these shifts is unsure by about that much, and those from the blank were mostly more negative than the measured ones.", "threshold_shift_of_all_cells_V": {"mean": -0.518, "standard_error": 0.067, "cells": 126, "mean_from_the_stack_with_no_layer": -0.249}, "r2SCAN": {"vacuum_step_hafnia_less_silica_eV": -1.149, "slab_gap_eV": 1.387, "highest_filled_state_shares": {"O": 0.94, "Si": 0.02, "Hf": 0.0, "Ac": 0.02, "Ce": 0.01}, "lowest_empty_state_shares": {"O": 0.03, "Si": 0.0, "Hf": 0.0, "Ac": 0.0, "Ce": 0.97}, "threshold_shift_V": 0.142, "largest_force_left_eV_per_angstrom": 0.169, "dopants": {"Ac": {"effective_coordination_number": 5.96, "oxygen_bond_angstrom": 2.538, "share_of_its_oxygens_on_Si": 0.43, "share_of_its_oxygens_on_Hf": 0.67}, "Ce": {"effective_coordination_number": 5.0, "oxygen_bond_angstrom": 2.24, "share_of_its_oxygens_on_Si": 0.45, "share_of_its_oxygens_on_Hf": 0.55}}, "Si_O_Si_bridges": 40, "oxygens_on_one_Si": 16, "O_O_bonds": 0}, "structure_from_the_learned_potentials": {"cell_angstrom": [10.5, 10.5, 30.0], "elements": "O Si O Si O O O O O O Si O Si O O O O Si O Si O O O Si O O Si O O O O Si Si Si O O Si O Si O O O O O O O Si Si Si O Si O Si Si O Si O O O O Si O Si Si O O O O O O Si O O Hf O O Hf Hf Hf Hf O Hf O O Hf O Hf Hf Hf Hf O Hf O O O Hf O O Hf Hf O O O O O O O O O O O Hf Hf O O O O O Hf O Hf Hf O Hf Hf O O O Hf O O O O O O O Hf O O O O O O O Ac Ac Ac O O O O O O Ac Ac Ce O O O O O Ac O O Ce", "tags": "011100111010010010100100011001100000111000110001110100000111101111111011211212222112122221111221122112222122121211212221211211122221121111121211111111111111111111111", "positions_angstrom": [[3.092, 1.121, 7.651], [0.871, 9.045, 10.569], [5.43, 5.535, 9.586], [5.923, 7.567, 12.172], [2.183, 6.984, 5.86], [3.866, 6.94, 7.901], [1.751, 10.134, 9.577], [3.383, 2.721, 13.788], [1.271, 3.105, 11.934], [9.058, 6.115, 8.569], [8.672, 0.619, 14.94], [5.565, 9.463, 7.493], [1.804, 0.98, 8.617], [1.68, 6.365, 12.634], [3.583, 2.873, 5.837], [0.832, 9.074, 6.499], [9.741, 2.656, 10.284], [8.568, 6.41, 7.059], [1.746, 2.302, 9.594], [7.041, 9.083, 8.054], [3.903, 4.361, 8.134], [0.811, 8.023, 14.538], [1.005, 6.893, 8.172], [4.42, 4.039, 6.62], [9.868, 6.897, 6.169], [6.884, 6.674, 11.223], [6.121, 4.23, 13.584], [9.535, 0.22, 5.49], [8.294, 2.97, 8.12], [0.532, 4.874, 9.907], [2.215, 3.85, 16.44], [8.001, 0.454, 6.023], [0.483, 0.132, 6.225], [3.167, 1.306, 6.046], [6.786, 10.088, 5.285], [8.024, 4.979, 6.436], [2.797, 7.026, 11.656], [2.236, 8.566, 11.4], [8.047, 6.374, 14.055], [7.524, 7.674, 7.301], [7.779, 2.079, 5.845], [0.487, 0.898, 7.672], [7.25, 9.041, 9.638], [6.65, 7.237, 13.63], [7.997, 10.326, 7.552], [5.934, 3.531, 6.827], [3.774, 6.914, 6.256], [8.23, 2.84, 9.739], [0.696, 3.322, 10.457], [3.422, 9.138, 15.565], [7.532, 3.424, 6.768], [4.325, 7.18, 12.239], [3.947, 5.738, 9.007], [5.308, 9.598, 5.896], [4.627, 8.132, 5.544], [0.841, 7.464, 6.648], [4.285, 0.281, 5.478], [7.44, 1.566, 10.332], [5.663, 4.496, 12.032], [10.231, 9.957, 11.219], [4.695, 2.008, 14.423], [4.343, 5.45, 5.792], [0.014, 6.303, 9.295], [6.43, 5.178, 10.776], [7.64, 4.242, 10.318], [7.512, 6.685, 19.045], [0.108, 7.604, 10.288], [2.977, 6.144, 10.268], [9.204, 2.112, 14.938], [1.712, 0.873, 5.414], [0.491, 6.625, 13.8], [7.628, 4.83, 13.764], [3.764, 3.159, 22.708], [1.458, 9.81, 15.258], [1.536, 0.987, 16.484], [8.964, 8.406, 24.663], [1.195, 8.519, 19.432], [10.261, 3.154, 24.291], [2.35, 8.407, 23.19], [5.013, 3.155, 24.292], [6.484, 10.155, 22.9], [3.452, 8.12, 17.264], [10.274, 5.035, 20.463], [9.013, 6.654, 22.705], [9.112, 6.66, 20.521], [8.964, 1.408, 24.662], [10.261, 6.654, 24.29], [10.262, 10.154, 24.291], [7.598, 1.405, 23.187], [3.658, 6.641, 20.676], [5.064, 4.858, 14.623], [3.975, 3.31, 20.568], [9.867, 10.105, 15.459], [9.013, 10.154, 22.705], [3.715, 8.408, 24.666], [4.162, 4.387, 16.317], [8.177, 9.656, 18.738], [3.714, 4.911, 24.667], [2.348, 4.908, 23.191], [6.517, 8.572, 19.214], [10.295, 8.33, 20.92], [0.905, 4.905, 24.713], [3.714, 1.408, 24.665], [8.964, 4.906, 24.663], [1.236, 6.657, 22.902], [2.587, 4.898, 21.055], [9.014, 3.155, 22.704], [6.158, 8.404, 24.711], [5.482, 8.522, 17.462], [6.486, 3.154, 22.902], [4.988, 5.273, 20.232], [5.012, 10.154, 24.292], [9.1, 10.033, 20.552], [4.622, 0.525, 13.765], [6.157, 1.404, 24.713], [2.6, 6.973, 18.998], [1.235, 3.155, 22.903], [1.236, 10.157, 22.903], [7.599, 4.905, 23.187], [5.754, 4.228, 17.539], [2.348, 1.406, 23.191], [6.652, 4.758, 19.232], [2.525, 8.488, 21.093], [7.598, 8.405, 23.188], [4.015, 10.052, 20.582], [3.093, 3.238, 18.815], [1.338, 8.615, 17.243], [3.764, 10.156, 22.707], [5.012, 6.654, 24.291], [6.484, 6.654, 22.9], [3.764, 6.658, 22.707], [7.804, 4.886, 21.041], [0.294, 10.355, 19.424], [0.906, 8.405, 24.715], [5.664, 10.488, 19.57], [8.368, 1.388, 20.926], [9.231, 3.261, 20.484], [5.006, 8.158, 20.482], [3.05, 1.383, 20.86], [0.906, 1.404, 24.715], [8.017, 10.486, 13.56], [6.157, 4.904, 24.713], [1.533, 0.486, 13.687], [5.772, 2.882, 19.937], [1.245, 4.922, 18.413], [5.861, 9.353, 14.82], [9.334, 8.256, 16.878], [10.296, 7.054, 18.782], [6.046, 9.158, 12.109], [4.765, 2.153, 16.044], [8.153, 3.428, 18.8], [6.098, 2.627, 13.815], [9.412, 6.738, 13.219], [0.891, 3.055, 14.556], [6.528, 1.689, 17.905], [7.982, 10.228, 11.3], [2.995, 9.752, 18.864], [8.141, 6.815, 15.581], [3.65, 6.264, 16.711], [7.742, 8.469, 21.034], [7.441, 0.3, 16.033], [2.865, 1.114, 12.033], [0.464, 5.378, 14.794], [0.296, 2.709, 19.299], [1.796, 1.367, 18.472]]}, "structure_after_r2SCAN": {"cell_angstrom": [10.5, 10.5, 30.0], "elements": "O Si O Si O O O O O O Si O Si O O O O Si O Si O O O Si O O Si O O O O Si Si Si O O Si O Si O O O O O O O Si Si Si O Si O Si Si O Si O O O O Si O Si Si O O O O O O Si O O Hf O O Hf Hf Hf Hf O Hf O O Hf O Hf Hf Hf Hf O Hf O O O Hf O O Hf Hf O O O O O O O O O O O Hf Hf O O O O O Hf O Hf Hf O Hf Hf O O O Hf O O O O O O O Hf O O O O O O O Ac Ac Ac O O O O O O Ac Ac Ce O O O O O Ac O O Ce", "tags": "011100111010010010100100011001100000111000110001110100000111101111111011211212222112122221111221122112222122121211212221211211122221121111121211111111111111111111111", "positions_angstrom": [[3.092, 1.121, 7.651], [0.931, 9.055, 10.566], [5.423, 5.491, 9.604], [6.041, 7.727, 12.034], [2.183, 6.984, 5.86], [3.866, 6.94, 7.901], [1.784, 10.133, 9.549], [3.67, 2.939, 13.756], [1.43, 3.214, 11.858], [9.058, 6.115, 8.569], [8.996, 0.872, 14.752], [5.565, 9.463, 7.493], [1.804, 0.98, 8.617], [1.88, 6.397, 12.746], [3.583, 2.873, 5.837], [0.832, 9.074, 6.499], [9.761, 2.673, 10.303], [8.568, 6.41, 7.059], [1.748, 2.335, 9.528], [7.041, 9.083, 8.054], [3.903, 4.361, 8.134], [1.046, 8.211, 14.536], [1.005, 6.893, 8.172], [4.42, 4.039, 6.62], [9.868, 6.897, 6.169], [6.951, 6.852, 11.016], [6.342, 4.492, 13.682], [9.535, 0.22, 5.49], [8.294, 2.97, 8.12], [0.53, 4.889, 9.881], [2.47, 3.857, 16.476], [8.001, 0.454, 6.023], [0.483, 0.132, 6.225], [3.167, 1.306, 6.046], [6.786, 10.088, 5.285], [8.024, 4.979, 6.436], [2.903, 7.049, 11.659], [2.278, 8.538, 11.355], [8.243, 6.648, 14.047], [7.524, 7.674, 7.301], [7.779, 2.079, 5.845], [0.487, 0.898, 7.672], [7.272, 9.102, 9.625], [6.864, 7.397, 13.43], [7.997, 10.326, 7.552], [5.934, 3.531, 6.827], [3.774, 6.914, 6.256], [8.252, 2.922, 9.747], [0.734, 3.345, 10.43], [3.778, 9.215, 15.269], [7.532, 3.424, 6.768], [4.46, 7.298, 12.125], [3.947, 5.738, 9.007], [5.308, 9.598, 5.896], [4.627, 8.132, 5.544], [0.841, 7.464, 6.648], [4.285, 0.281, 5.478], [7.388, 1.69, 10.326], [5.884, 4.728, 12.122], [10.271, 9.971, 11.182], [4.968, 2.251, 14.461], [4.343, 5.45, 5.792], [0.01, 6.325, 9.303], [6.52, 5.309, 10.752], [7.718, 4.354, 10.29], [8.034, 7.329, 18.828], [0.113, 7.632, 10.281], [3.002, 6.123, 10.286], [9.436, 2.391, 14.8], [1.712, 0.873, 5.414], [0.725, 6.769, 13.918], [7.842, 5.085, 13.916], [4.358, 3.827, 22.508], [1.859, 10.027, 15.01], [1.916, 1.26, 16.148], [9.558, 9.074, 24.463], [1.674, 9.218, 19.232], [10.855, 3.822, 24.091], [2.944, 9.075, 22.99], [5.607, 3.823, 24.092], [7.079, 10.823, 22.7], [3.796, 8.37, 17.053], [10.825, 5.693, 20.276], [9.607, 7.322, 22.505], [9.626, 7.311, 20.33], [9.558, 2.076, 24.462], [10.855, 7.322, 24.09], [10.856, 10.822, 24.092], [8.192, 2.073, 22.987], [4.176, 7.29, 20.477], [5.264, 5.094, 14.704], [4.535, 3.971, 20.341], [10.276, 10.428, 15.146], [9.607, 10.822, 22.505], [4.309, 9.076, 24.466], [4.497, 4.563, 16.476], [8.577, 10.312, 18.567], [4.309, 5.58, 24.467], [2.943, 5.576, 22.991], [6.942, 9.156, 19.066], [10.808, 9.02, 20.737], [1.499, 5.573, 24.513], [4.309, 2.076, 24.465], [9.559, 5.575, 24.464], [1.83, 7.325, 22.702], [3.187, 5.538, 20.894], [9.609, 3.823, 22.504], [6.752, 9.072, 24.511], [5.764, 8.813, 17.4], [7.08, 3.822, 22.702], [5.5, 5.992, 19.866], [5.606, 10.822, 24.092], [9.609, 10.686, 20.318], [4.956, 0.777, 13.806], [6.751, 2.073, 24.514], [3.02, 7.594, 18.878], [1.83, 3.823, 22.704], [1.83, 10.825, 22.703], [8.193, 5.573, 22.987], [6.318, 4.659, 17.342], [2.942, 2.074, 22.991], [7.199, 5.364, 18.997], [3.036, 9.163, 20.894], [8.192, 9.074, 22.988], [4.458, 10.722, 20.337], [3.792, 3.934, 18.514], [1.795, 9.077, 17.057], [4.358, 10.824, 22.507], [5.606, 7.322, 24.091], [7.079, 7.323, 22.7], [4.358, 7.326, 22.507], [8.35, 5.539, 20.829], [0.726, 11.018, 19.115], [1.501, 9.073, 24.515], [6.097, 11.091, 19.274], [8.915, 2.053, 20.715], [9.827, 3.914, 20.277], [5.516, 8.848, 20.41], [3.62, 2.088, 20.659], [1.501, 2.072, 24.515], [8.285, 10.749, 13.385], [6.751, 5.572, 24.513], [1.942, 0.583, 13.37], [6.371, 3.561, 19.808], [1.604, 5.598, 18.074], [6.231, 9.505, 14.746], [9.653, 8.745, 16.735], [10.747, 7.711, 18.631], [6.16, 9.328, 12.032], [5.016, 2.434, 16.092], [8.775, 4.096, 18.587], [6.381, 2.892, 13.903], [9.673, 6.846, 13.27], [1.186, 3.243, 14.433], [7.23, 2.199, 17.758], [8.1, 10.351, 11.222], [3.388, 10.449, 18.657], [8.241, 7.378, 15.469], [3.747, 6.427, 16.705], [8.26, 9.102, 20.835], [7.862, 0.471, 15.906], [3.35, 1.421, 11.898], [0.718, 5.618, 15.032], [0.899, 3.349, 19.087], [2.32, 2.058, 18.008]]}, "run_times": ["melt and quench of 2 cells with the learned potential PET-MAD, 64 runs (165 atoms): 2,107 to 7,137 s each on 4 vCPUs (AMD EPYC, Intel Xeon).", "r²SCAN relaxation, 128 runs (165 atoms): 450 to 18,720 s each on 16 vCPUs (AMD EPYC, Intel Xeon).", "HSE06 single point, 4 runs (165 atoms): 809 to 3,202 s each on 16 vCPUs (AMD EPYC, Intel Xeon)."]}